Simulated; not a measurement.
{"subject": "A step of wet etching: the Si–N bond of Si(NH₂)(OH)₂–N(SiH₃)₂, attacked in water by HF with H₃O⁺, with 3 further water molecules", "context": "The cluster is a free molecule that stands for one site of silicon nitride, with no lattice to hold it. The etchant is met in acidified HF. Clusters and etchants are crossed systematically, so this needn't be a workable etch, and one step's rate isn't a film's etch rate.", "cluster_smiles": "N[Si:1](O)(O)[N:2]([SiH3])[SiH3]", "etchant_smiles": "[FH:3].[OH3+]", "numbered_atoms": "1 is the centre, 2 leaves it, and 3 or an atom like it attacks. Protons on N, O, S and halogens are free to move, so the names are of the starting forms.", "total_charge": 1, "method": {"search": "A learned potential (OrbMol-v2), with a correction for the solvent that we fitted to DFT, searched at random for the complexes, intermediates and saddles, with protons passing directly or by way of the other molecules. It kept only paths on which the named etchant breaks the named bond, though a water may bind the centre too, and which leave the cluster's other bonds whole. So an attack by another of the molecules, on another bond or on a capping group may be faster. Most of that search ran on a quicker network that we taught to copy the potential, which then refined the lowest. All structures are closed shells, so no path by way of radicals, or of the solid's own electrons and holes, was searched.", "structures_and_vibrations": "B3LYP-D4 in PySCF, in a C-PCM continuum of water with SMD's radii (but at least 2 Å for metals), then converged the lowest candidates, followed each saddle downhill to both its ends by relaxations in short steps, and gave the vibrations, by differences of its forces. Its basis is def2-SVP on H to F, and def2-TZVP on heavier atoms without the main groups' f functions, with diffuse functions on N, chalcogens and halogens. Every structure, vibration and energy here is from DFT or beyond. ", "energies": "Final energies are single points by PySCF, in the def2-TZVPD basis with density fitting, in SMD's continuum of water at 25 °C, with SMD18's radii for Br and I and at least 2 Å for each metal. Elements past Kr have def2's scalar-relativistic core potentials, and there is no other relativity, no spin–orbit coupling and no counterpoise correction. The second continuum is C-PCM, with 1.2 times the van der Waals radii (1.32 Å for H, and at least 2.4 Å for metals) and no surface tensions. The values in a vacuum are on the same structures. There most ions with two or more negative charges don't bind their last electrons, which only the basis holds in. CCSD(T) is a composite estimate of its basis limit in a vacuum, with ωB97M-V's solvation energy added: Hartree–Fock in quadruple zeta, MP2's correlation extrapolated from triple and quadruple zeta (both by PySCF), and Psi4's DLPNO-CCSD(T) less its local MP2 in triple zeta, with its normal cut-offs, but for a tight one on pairs and looser ones on triples. The bases are jun-cc-pV(n+d)Z for H, B to F and Al to Cl, cc-pwCVnZ for the d block, and aug-cc-pwCVnZ less its highest diffuse shell for the heavier p block, with core potentials from Cu on. The d block's outer cores and the heavier p block's d shells are correlated, and other cores are frozen. On 14 small reactions of ours, the local approximation was 0.014 eV (0.6% of their mean size) from canonical CCSD(T) on average, and at most 0.04 eV (3%), and bound every complex a little too weakly.", "charges_and_bond_orders": "Charges, Wiberg's bond orders (both in intrinsic atomic orbitals) and frontier levels are ωB97M-V's in SMD. Atoms are numbered by their lines in that point's own structure, and angles are in degrees.", "free_energies": "A free energy adds to each method's energy the zero-point and thermal terms of a rigid rotor and harmonic oscillator, with Grimme's free-rotor entropy for soft modes, at 1 mol/L. Each state is the lowest arrangement that was found for it, with no symmetry number or entropy of conformers, so values are for one bond. Changes of conformer and of hydrogen bonds, the moves of protons away from an intermediate's centre or within the reactants' and products' complexes, and a metal's uptake of water are all taken to be fast.", "barriers_and_rates": "The barrier is the largest rise in free energy along the path, from the separate reactants, their complex, or any intermediate that is reached before that rise's top. B3LYP-D4, with estimated thermal terms, judges which minima off the path are so reached. But where such a minimum seemed deep enough to raise the barrier, and its way in lay within about 30 kJ/mol of that top, ωB97M-V at 25 °C settles it for all methods. Every method's barrier is along the path that is lowest by ωB97M-V, which needn't be its own lowest. Rates are Eyring's, with no tunnelling or recrossing. The continuum is that of pure water at 25 °C at every temperature, which is a rough stand-in for a hot or concentrated bath, and its own entropy is counted in the energy. Bringing molecules together costs a gas's entropy here, so a barrier from the separate reactants probably grows too fast with temperature, by roughly 15 kJ/mol in 100 K, and these rates give no reliable activation energy."}, "known_errors": "These calculations missed their check against measurements, in every method. On 31 measured rates of molecules in water, ωB97M-V's barriers are 13 kJ/mol (17%) off on average, which is over a hundredfold in rate. It orders 49 of 53 clearly different pairs of molecules' rates rightly, but its differences are about as far off as the measured ones are large. Against 19 etch rates of Si, Ge and their compounds, each taken as one site's barrier, it's 27 kJ/mol (30%) off, and orders only 16 of 21 clear pairs rightly, so it doesn't predict selectivities. Its 22 activation energies are 30 kJ/mol (51%) too low on average. No molecule tested an oxidation, fluoride's attack on Si, or any bond of Si or Ge but Si–O, and nothing tested HfO₂, ZrO₂, a low-k film or any III–V compound but AlN. For Si–N bonds, ωB97M-V's barriers are 38 kJ/mol (40%) too low on average against six etch rates of silicon nitride, and they wrongly make it faster than silica in dilute HF. In our own tests, three new searches in place of the one, with an earlier and less thorough way of following them up, moved 102 barriers by 4 kJ/mol (6%) on average, 13 of them by over 10, and by at most 26. Converging and vibrating the structures again in a triple-zeta basis on every atom moved 21 smaller cases' barriers by 1.2 kJ/mol (1.4%) on average, and by at most 4. The forces leave out the grid's response. Adding it, on a finer grid, moved 34 structures' free energies by 0.3 kJ/mol on average (0.4% of a typical barrier), and by at most 3.", "separate_reactants": {"about": "The zero of every level is the cluster alone at 1 mol/L, and the etchant together with its waters at 1 mol/L, each in the continuum. That leaves out the coming together of HF and H₃O⁺ from a dilute bath, whose free energy is +21 kJ/mol by ωB97M-V at 1 mol/L, from three waters round each.", "cluster": {"centre": "Si2", "centre's_charge": 1.84, "centre's_neighbours": [{"atoms": "Si2–N5", "group": "N(Si)(Si), which leaves", "length_ang": 1.724, "bond_order": 0.73, "charge": -1.34, "hydrogen_bonds_accepted": 0}, {"atoms": "Si2–N1", "group": "NH₂", "length_ang": 1.697, "bond_order": 0.83, "charge": -1.05, "hydrogen_bonds_accepted": 0, "angle_from_the_leaving_atom": 110}, {"atoms": "Si2–O3", "group": "OH", "length_ang": 1.65, "bond_order": 0.74, "charge": -0.91, "hydrogen_bonds_accepted": 0, "angle_from_the_leaving_atom": 115}, {"atoms": "Si2–O4", "group": "OH", "length_ang": 1.653, "bond_order": 0.73, "charge": -0.9, "hydrogen_bonds_accepted": 0, "angle_from_the_leaving_atom": 102}], "highest_filled_eV": -9.826, "lowest_empty_eV": 0.737}, "etchant_with_its_waters": {"molecules": "HF + H₃O⁺ + 3 H₂O", "highest_filled_eV": -12.274, "imaginary_modes_counted_as_real_per_cm": ["30i"]}}, "mechanism": "associative: the centre takes a new group, and the bond breaks afterwards", "lowest_path_found": [{"point": "the reactants' complex", "molecules": "Si₃H₁₁N₂O₂⁺ + HF + 4 H₂O", "free_energy_at_25_C_kJ_per_mol": {"ωB97M-V": -19.1, "PBE0-D3(BJ)": -24.7, "r²SCAN-D4": -21.8, "LC-ωPBE-D3(BJ)": -19.0, "ωB97M-V in C-PCM": -29.9}, "energy_without_thermal_terms_by_ωB97M-V_kJ_per_mol": -91.7, "centre": "Si2", "centre's_charge": 1.88, "centre's_neighbours": [{"atoms": "Si2–N5", "group": "N(Si)(Si), which leaves", "length_ang": 1.7, "bond_order": 0.79, "charge": -1.34, "hydrogen_bonds_accepted": 0}, {"atoms": "Si2–N1", "group": "NH₃", "length_ang": 1.843, "bond_order": 0.53, "charge": -0.81, "hydrogen_bonds_accepted": 0, "angle_from_the_leaving_atom": 107}, {"atoms": "Si2–O3", "group": "OH", "length_ang": 1.608, "bond_order": 0.83, "charge": -0.91, "hydrogen_bonds_accepted": 0, "angle_from_the_leaving_atom": 109}, {"atoms": "Si2–O4", "group": "OH", "length_ang": 1.608, "bond_order": 0.84, "charge": -0.91, "hydrogen_bonds_accepted": 0, "angle_from_the_leaving_atom": 112}]}, {"point": "saddle 1", "what": "Between the two ends of its descents, Si2–F8 forms and H24 moves from O9 to O11.", "unstable_mode_per_cm": "130i", "that_mode_mostly_changes": ["Si2–F8"], "free_energy_at_25_C_kJ_per_mol": {"ωB97M-V": -3.6, "PBE0-D3(BJ)": -1.2, "r²SCAN-D4": -7.3, "LC-ωPBE-D3(BJ)": -1.4, "ωB97M-V in C-PCM": -5.5}, "energy_without_thermal_terms_by_ωB97M-V_kJ_per_mol": -79.6, "centre": "Si2", "centre's_charge": 1.85, "centre's_neighbours": [{"atoms": "Si2–N5", "group": "N(Si)(Si), which leaves", "length_ang": 1.709, "bond_order": 0.76, "charge": -1.34, "hydrogen_bonds_accepted": 0}, {"atoms": "Si2–N1", "group": "NH₃", "length_ang": 1.872, "bond_order": 0.5, "charge": -0.78, "hydrogen_bonds_accepted": 0, "angle_from_the_leaving_atom": 103}, {"atoms": "Si2–O3", "group": "OH", "length_ang": 1.635, "bond_order": 0.78, "charge": -0.89, "hydrogen_bonds_accepted": 0, "angle_from_the_leaving_atom": 115}, {"atoms": "Si2–O4", "group": "OH", "length_ang": 1.612, "bond_order": 0.83, "charge": -0.91, "hydrogen_bonds_accepted": 0, "angle_from_the_leaving_atom": 117}, {"atoms": "Si2–F8", "group": "F", "length_ang": 2.385, "bond_order": 0.15, "charge": -0.6, "hydrogen_bonds_accepted": 2, "angle_from_the_leaving_atom": 87}], "other_changing_bonds": [{"atoms": "O9–H24", "length_ang": 1.041, "bond_order": 0.62}, {"atoms": "O11–H24", "length_ang": 1.493, "bond_order": 0.21}]}, {"point": "intermediate 1", "what": "an adduct", "molecules": "Si₃H₁₁N₂O₂F + H₃O⁺ + 3 H₂O", "free_energy_at_25_C_kJ_per_mol": {"ωB97M-V": -41.5, "PBE0-D3(BJ)": -38.6, "r²SCAN-D4": -43.6, "LC-ωPBE-D3(BJ)": -39.5, "ωB97M-V in C-PCM": -42.1}, "energy_without_thermal_terms_by_ωB97M-V_kJ_per_mol": -129.8, "centre": "Si2", "centre's_charge": 1.84, "centre's_neighbours": [{"atoms": "Si2–N5", "group": "N(Si)(Si), which leaves", "length_ang": 1.737, "bond_order": 0.73, "charge": -1.34, "hydrogen_bonds_accepted": 0}, {"atoms": "Si2–N1", "group": "NH₃", "length_ang": 1.96, "bond_order": 0.44, "charge": -0.76, "hydrogen_bonds_accepted": 0, "angle_from_the_leaving_atom": 96}, {"atoms": "Si2–O3", "group": "OH", "length_ang": 1.68, "bond_order": 0.69, "charge": -0.87, "hydrogen_bonds_accepted": 1, "angle_from_the_leaving_atom": 118}, {"atoms": "Si2–O4", "group": "OH", "length_ang": 1.676, "bond_order": 0.7, "charge": -0.87, "hydrogen_bonds_accepted": 1, "angle_from_the_leaving_atom": 119}, {"atoms": "Si2–F8", "group": "F", "length_ang": 1.742, "bond_order": 0.47, "charge": -0.6, "hydrogen_bonds_accepted": 1, "angle_from_the_leaving_atom": 94}]}, {"point": "saddle 2", "what": "Between the two ends of its descents, H31 moves from O12 to N5.", "unstable_mode_per_cm": "1036i", "that_mode_mostly_changes": ["N5–H31", "O12–H31"], "free_energy_at_25_C_kJ_per_mol": {"ωB97M-V": -15.8, "PBE0-D3(BJ)": -15.0, "r²SCAN-D4": -20.4, "LC-ωPBE-D3(BJ)": -16.6, "ωB97M-V in C-PCM": -8.4}, "energy_without_thermal_terms_by_ωB97M-V_kJ_per_mol": -100.0, "centre": "Si2", "centre's_charge": 1.86, "centre's_neighbours": [{"atoms": "Si2–N5", "group": "N(Si)(Si), which leaves", "length_ang": 1.819, "bond_order": 0.59, "charge": -1.22, "hydrogen_bonds_accepted": 1}, {"atoms": "Si2–N1", "group": "NH₃", "length_ang": 1.953, "bond_order": 0.45, "charge": -0.76, "hydrogen_bonds_accepted": 0, "angle_from_the_leaving_atom": 93}, {"atoms": "Si2–O3", "group": "OH", "length_ang": 1.669, "bond_order": 0.72, "charge": -0.87, "hydrogen_bonds_accepted": 1, "angle_from_the_leaving_atom": 115}, {"atoms": "Si2–O4", "group": "OH", "length_ang": 1.659, "bond_order": 0.74, "charge": -0.9, "hydrogen_bonds_accepted": 0, "angle_from_the_leaving_atom": 116}, {"atoms": "Si2–F8", "group": "F", "length_ang": 1.704, "bond_order": 0.51, "charge": -0.62, "hydrogen_bonds_accepted": 0, "angle_from_the_leaving_atom": 92}], "other_changing_bonds": [{"atoms": "N5–H31", "length_ang": 1.3, "bond_order": 0.42}, {"atoms": "O12–H31", "length_ang": 1.232, "bond_order": 0.41}]}, {"point": "intermediate 2", "what": "an adduct", "molecules": "Si₃H₁₂N₂O₂F⁺ + 4 H₂O", "free_energy_at_25_C_kJ_per_mol": {"ωB97M-V": -53.2, "PBE0-D3(BJ)": -43.1, "r²SCAN-D4": -48.2, "LC-ωPBE-D3(BJ)": -48.7, "ωB97M-V in C-PCM": -61.1}, "energy_without_thermal_terms_by_ωB97M-V_kJ_per_mol": -135.8, "centre": "Si2", "centre's_charge": 1.88, "centre's_neighbours": [{"atoms": "Si2–N5", "group": "NH(Si)(Si), which leaves", "length_ang": 1.979, "bond_order": 0.45, "charge": -1.09, "hydrogen_bonds_accepted": 0}, {"atoms": "Si2–N1", "group": "NH₃", "length_ang": 1.937, "bond_order": 0.47, "charge": -0.76, "hydrogen_bonds_accepted": 0, "angle_from_the_leaving_atom": 174}, {"atoms": "Si2–O3", "group": "OH", "length_ang": 1.644, "bond_order": 0.73, "charge": -0.89, "hydrogen_bonds_accepted": 1, "angle_from_the_leaving_atom": 88}, {"atoms": "Si2–O4", "group": "OH", "length_ang": 1.628, "bond_order": 0.8, "charge": -0.92, "hydrogen_bonds_accepted": 0, "angle_from_the_leaving_atom": 96}, {"atoms": "Si2–F8", "group": "F", "length_ang": 1.641, "bond_order": 0.57, "charge": -0.59, "hydrogen_bonds_accepted": 0, "angle_from_the_leaving_atom": 87}]}, {"point": "saddle 3", "what": "Between the two ends of its descents, Si2–N5 breaks.", "unstable_mode_per_cm": "164i", "that_mode_mostly_changes": ["Si2–N5"], "free_energy_at_25_C_kJ_per_mol": {"ωB97M-V": -39.0, "PBE0-D3(BJ)": -28.7, "r²SCAN-D4": -36.0, "LC-ωPBE-D3(BJ)": -29.3, "ωB97M-V in C-PCM": -49.5}, "energy_without_thermal_terms_by_ωB97M-V_kJ_per_mol": -116.0, "centre": "Si2", "centre's_charge": 1.93, "centre's_neighbours": [{"atoms": "Si2–N5", "group": "NH(Si)(Si), which leaves", "length_ang": 2.454, "bond_order": 0.21, "charge": -1.13, "hydrogen_bonds_accepted": 0}, {"atoms": "Si2–N1", "group": "NH₃", "length_ang": 1.864, "bond_order": 0.53, "charge": -0.78, "hydrogen_bonds_accepted": 0, "angle_from_the_leaving_atom": 174}, {"atoms": "Si2–O3", "group": "OH", "length_ang": 1.607, "bond_order": 0.82, "charge": -0.91, "hydrogen_bonds_accepted": 0, "angle_from_the_leaving_atom": 82}, {"atoms": "Si2–O4", "group": "OH", "length_ang": 1.616, "bond_order": 0.8, "charge": -0.89, "hydrogen_bonds_accepted": 1, "angle_from_the_leaving_atom": 87}, {"atoms": "Si2–F8", "group": "F", "length_ang": 1.613, "bond_order": 0.61, "charge": -0.57, "hydrogen_bonds_accepted": 0, "angle_from_the_leaving_atom": 80}]}, {"point": "the products' complex", "molecules": "SiH₆NO₃F + Si₂H₈N⁺ + 3 H₂O", "free_energy_at_25_C_kJ_per_mol": {"ωB97M-V": -81.4, "PBE0-D3(BJ)": -75.2, "r²SCAN-D4": -81.1, "LC-ωPBE-D3(BJ)": -77.0, "ωB97M-V in C-PCM": -90.3}, "energy_without_thermal_terms_by_ωB97M-V_kJ_per_mol": -165.9, "centre": "Si2", "centre's_charge": 1.9, "centre's_neighbours": [{"atoms": "Si2–N5", "group": "NH₂(Si)(Si), which leaves", "length_ang": 3.765, "bond_order": 0, "charge": -0.96, "hydrogen_bonds_accepted": 0}, {"atoms": "Si2–N1", "group": "NH₃", "length_ang": 1.966, "bond_order": 0.42, "charge": -0.77, "hydrogen_bonds_accepted": 0}, {"atoms": "Si2–O3", "group": "OH", "length_ang": 1.663, "bond_order": 0.73, "charge": -0.92, "hydrogen_bonds_accepted": 0}, {"atoms": "Si2–O4", "group": "OH", "length_ang": 1.663, "bond_order": 0.7, "charge": -0.9, "hydrogen_bonds_accepted": 1}, {"atoms": "Si2–F8", "group": "F", "length_ang": 1.703, "bond_order": 0.51, "charge": -0.64, "hydrogen_bonds_accepted": 0}, {"atoms": "Si2–O11", "group": "OH", "length_ang": 1.679, "bond_order": 0.68, "charge": -0.89, "hydrogen_bonds_accepted": 1}]}], "net_reaction": {"about": "That bond's reaction with the neutral reagent, between separate molecules in the continuum with no explicit water, each at 1 mol/L but for water, which is pure. Against eight measured equilibria, ωB97M-V's net reactions are 28 kJ/mol (109%) too favourable for the four in which HF replaces a borate's OH, and 6 (47%) off on average for the rest. Against the NBS tables (Wagman et al., J. Phys. Chem. Ref. Data 11, Suppl. 2, 1982), ωB97M-V in SMD hydrates a lone HF 14 kJ/mol (43%) too weakly, and a water 4 kJ/mol (16%) too strongly, which by itself makes the side with HF too high.", "smiles": "F + N[Si](O)(O)N([SiH3])[SiH3] >> N[Si](O)(O)F + [SiH3]N[SiH3]", "free_energy_at_25_C_kJ_per_mol": {"ωB97M-V": -78.3, "PBE0-D3(BJ)": -74.3, "r²SCAN-D4": -83.7, "LC-ωPBE-D3(BJ)": -72.1, "CCSD(T)": -78.2, "ωB97M-V in C-PCM": -78.0}, "energy_without_thermal_terms_by_ωB97M-V_kJ_per_mol": -65.5}, "starts_in_the_search": 10520, "series": ["Si–N(SiH₃)₂, with NH₂ or OH on the centre, in which what changes is the number of OH groups on the centre", "Si(NH₂)(OH)₂–N(SiH₃)₂ with each etchant"], "structures_ang": {"the separate cluster": ["N -1.350 0.827 1.599", "Si -0.063 -0.157 1.097", "O -0.504 -1.651 1.643", "O 1.455 0.200 1.646", "N 0.132 -0.035 -0.611", "Si -1.292 -0.124 -1.620", "Si 1.706 0.233 -1.321", "H -1.839 0.652 2.474", "H -1.383 1.812 1.344", "H 0.151 -2.362 1.593", "H 1.636 0.141 2.595", "H -2.321 -0.958 -0.956", "H -0.936 -0.737 -2.922", "H -1.872 1.218 -1.885", "H 1.525 0.271 -2.794", "H 2.655 -0.857 -0.986", "H 2.299 1.524 -0.896"], "the reactants' complex": ["N -1.244 1.986 0.045", "Si -0.131 0.701 0.758", "O -1.021 -0.639 0.781", "O 1.187 0.735 -0.162", "N 0.196 1.174 2.358", "Si -0.408 0.207 3.696", "Si 1.205 2.564 2.718", "F -2.345 1.229 -2.380", "O 1.447 -0.402 -2.535", "O -0.985 -2.507 -1.081", "O 1.662 -2.975 -1.629", "O -1.182 -0.706 -3.109", "H -2.054 2.169 0.652", "H -0.773 2.891 -0.088", "H -1.009 -1.353 0.080", "H 1.263 0.348 -1.081", "H -1.889 0.170 3.705", "H 0.116 -1.178 3.647", "H 0.079 0.867 4.932", "H 0.562 3.396 3.761", "H 2.545 2.148 3.198", "H 1.349 3.351 1.470", "H -1.633 1.714 -0.887", "H 2.162 -0.082 -3.105", "H -1.512 -3.302 -0.908", "H 1.667 -1.337 -2.300", "H -0.057 -2.810 -1.238", "H -1.291 -1.419 -2.431", "H 1.892 -3.696 -2.238", "H 2.244 -3.096 -0.861", "H -1.830 0.356 -2.710", "H -0.212 -0.505 -3.060"], "saddle 1": ["N 2.634 2.028 -0.372", "Si 1.120 1.115 0.243", "O 1.182 1.798 1.727", "O 0.144 1.640 -0.928", "N 1.615 -0.520 0.183", "Si 2.144 -1.337 1.642", "Si 1.662 -1.406 -1.328", "F -0.884 0.347 1.283", "O -1.428 -1.933 0.881", "O -3.277 1.454 0.925", "O -2.427 -1.827 -1.442", "O -2.357 0.881 -1.546", "H 2.510 3.048 -0.338", "H 2.867 1.800 -1.346", "H 0.442 1.544 2.303", "H -0.781 1.316 -1.094", "H 1.163 -1.180 2.737", "H 2.288 -2.774 1.307", "H 3.455 -0.812 2.100", "H 2.895 -2.230 -1.371", "H 0.494 -2.304 -1.483", "H 1.680 -0.433 -2.445", "H -2.107 -2.224 1.514", "H -1.851 -1.950 -0.071", "H -2.425 -0.846 -1.598", "H -1.174 -0.892 1.095", "H -2.386 1.126 1.198", "H -3.291 2.393 1.164", "H -1.798 -2.193 -2.085", "H 3.471 1.817 0.186", "H -2.722 1.374 -2.297", "H -2.858 1.181 -0.742"], "intermediate 1": ["N -1.121 1.047 -1.238", "Si -0.489 0.193 0.410", "O 0.862 1.173 0.216", "O -0.712 -1.253 -0.408", "N -1.777 0.786 1.414", "Si -3.451 0.900 0.948", "Si -1.415 1.155 3.086", "F 0.301 -0.635 1.724", "O 2.758 -1.379 -1.720", "O 0.492 -1.945 -2.756", "O 2.542 1.159 -1.934", "O 2.551 -1.992 0.788", "H -1.250 2.059 -1.134", "H -0.425 0.925 -1.982", "H 1.522 1.080 0.920", "H -0.517 -2.042 0.120", "H -3.840 2.288 0.584", "H -3.699 0.027 -0.225", "H -4.309 0.460 2.075", "H -1.472 -0.032 3.974", "H -2.450 2.115 3.551", "H -0.085 1.795 3.208", "H -1.994 0.661 -1.610", "H 2.761 -0.353 -1.810", "H -0.071 -1.727 -1.973", "H 2.688 -1.602 -0.725", "H 0.320 -2.879 -2.954", "H 1.880 -1.685 -2.166", "H 3.332 1.684 -1.735", "H 1.922 1.307 -1.178", "H 1.809 -1.527 1.227", "H 3.340 -1.765 1.304"], "saddle 2": ["N 1.572 0.643 -0.207", "Si 0.034 1.709 -0.763", "O 0.100 0.826 -2.178", "O 0.955 3.015 -0.321", "N -1.033 1.005 0.532", "Si -2.793 1.016 0.106", "Si -0.734 1.661 2.183", "F -1.225 2.692 -1.355", "O 2.435 -2.736 -0.741", "O 1.544 -2.155 1.776", "O -0.005 -1.963 -1.868", "O -0.749 -1.504 0.670", "H 2.369 0.875 -0.809", "H 1.886 0.821 0.752", "H -0.530 1.102 -2.861", "H 0.543 3.880 -0.468", "H -2.947 0.541 -1.281", "H -3.377 2.354 0.324", "H -3.422 0.054 1.039", "H -1.656 0.947 3.092", "H 0.674 1.388 2.537", "H -1.014 3.111 2.193", "H 1.439 -0.369 -0.290", "H 1.608 -2.561 -1.244", "H 2.667 -3.656 -0.937", "H 0.019 -1.024 -2.159", "H 1.524 -2.940 2.344", "H 1.964 -2.450 0.927", "H -0.525 -2.443 -2.531", "H 0.083 -1.762 1.181", "H -0.831 -0.276 0.622", "H -0.575 -1.800 -0.267"], "intermediate 2": ["N -1.600 -1.529 -2.031", "Si -0.962 -0.596 -0.457", "O 0.570 -1.171 -0.623", "O -1.453 0.806 -1.122", "N -0.410 0.195 1.271", "Si 0.755 -0.875 2.169", "Si -1.787 0.738 2.316", "F -2.051 -1.478 0.398", "O 2.584 0.728 -1.099", "O -1.055 3.238 -0.082", "O 1.196 -3.051 -2.398", "O 1.407 2.404 0.687", "H -1.119 -1.223 -2.883", "H -1.483 -2.546 -1.977", "H 1.678 -2.692 -3.160", "H -1.312 1.704 -0.718", "H 0.299 -2.272 2.057", "H 0.677 -0.442 3.585", "H 2.118 -0.656 1.661", "H -1.289 1.859 3.140", "H -2.159 -0.410 3.166", "H -2.909 1.161 1.459", "H -2.599 -1.356 -2.185", "H 1.943 0.001 -0.939", "H 3.442 0.375 -0.817", "H 0.161 1.040 1.044", "H -0.105 3.157 0.168", "H -1.089 3.921 -0.769", "H 1.796 -3.711 -2.016", "H 0.799 -1.870 -1.297", "H 2.001 2.675 1.403", "H 1.953 1.875 0.050"], "saddle 3": ["N -1.128 -1.015 -1.865", "Si -0.667 -0.522 -0.128", "O 0.643 -1.420 0.111", "O -0.611 1.065 -0.431", "N -0.303 0.054 2.230", "Si 0.453 -1.329 3.044", "Si -1.784 0.715 2.942", "F -2.029 -1.100 0.514", "O 1.087 -0.442 -3.603", "O -0.095 2.972 1.317", "O 2.104 -2.292 -1.876", "O 1.086 2.035 -2.505", "H -1.969 -0.526 -2.193", "H -0.378 -0.816 -2.564", "H 1.869 -3.184 -2.175", "H -0.420 1.775 0.247", "H -0.244 -2.571 2.654", "H 0.305 -1.164 4.515", "H 1.891 -1.368 2.715", "H -1.460 1.620 4.071", "H -2.557 -0.441 3.449", "H -2.568 1.450 1.928", "H -1.332 -2.019 -1.940", "H 1.050 -0.437 -4.572", "H 1.190 0.502 -3.316", "H 0.389 0.803 2.121", "H 0.773 3.377 1.159", "H -0.729 3.705 1.257", "H 1.832 -1.689 -2.610", "H 1.185 -1.799 -0.652", "H 0.497 1.772 -1.765", "H 1.920 2.289 -2.081"], "the products' complex": ["N 2.987 -0.462 0.383", "Si 1.529 0.150 1.551", "O 2.721 0.776 2.528", "O 0.888 1.071 0.323", "N -1.779 0.761 -0.140", "Si -2.428 2.275 -0.918", "Si -2.679 -0.009 1.245", "F 0.268 0.631 2.590", "O 1.342 0.587 -2.276", "O 0.349 -2.898 -0.591", "O 1.100 -1.470 1.656", "O -0.896 -1.024 -2.072", "H 2.655 -0.968 -0.445", "H 3.564 0.313 0.042", "H -0.776 0.960 0.157", "H 1.178 0.946 -0.619", "H -2.511 3.286 0.154", "H -3.755 1.931 -1.464", "H -1.459 2.640 -1.968", "H -2.757 1.003 2.314", "H -1.919 -1.210 1.630", "H -4.014 -0.343 0.711", "H 3.618 -1.097 0.881", "H 0.525 0.044 -2.379", "H -0.469 -1.775 -1.578", "H 1.201 1.368 -2.833", "H 0.666 -2.417 0.210", "H 1.150 -3.252 -1.006", "H 0.359 -1.644 2.257", "H -1.622 0.038 -0.898", "H -1.432 -1.423 -2.773", "H 2.397 1.213 3.329"]}, "run_times": ["search by a learned potential (OrbMol-v2) plus a model of solvation (32 atoms): 978 s on 32 vCPUs (AMD EPYC).", "convergence of saddles, with the descents to their ends, by B3LYP-D4 in C-PCM water, in PySCF, 3 runs (32 atoms): 758 to 785 s each on 16 vCPUs (AMD EPYC, Intel Xeon).", "relaxation of the lowest candidates by B3LYP-D4 in C-PCM water, in PySCF, 6 runs (32 atoms): 74 to 695 s each on 16 vCPUs (AMD EPYC).", "vibrations by B3LYP-D4 in C-PCM water, in PySCF, 9 runs (32 atoms): 678 to 1,310 s each on 32 vCPUs (AMD EPYC, Intel Xeon).", "def2-TZVPD single points in PySCF, in four functionals in SMD water, and in ωB97M-V also in C-PCM and a vacuum, 8 runs (32 atoms): 604 to 1,104 s each on 8 vCPUs (AMD EPYC, Intel Xeon).", "search by a learned potential (OrbMol-v2) plus a model of solvation, 3 runs (15 to 17 atoms): 225 to 392 s each on 16 vCPUs (AMD EPYC, Intel Xeon).", "relaxation of the lowest candidates by B3LYP-D4 in C-PCM water, in PySCF (17 atoms): 175 s on 8 vCPUs (AMD EPYC).", "vibrations by B3LYP-D4 in C-PCM water, in PySCF (17 atoms): 204 s on 16 vCPUs (AMD EPYC).", "relaxation of the lowest candidates by B3LYP-D4 in C-PCM water, in PySCF, 8 runs (2 to 15 atoms): 12 to 165 s each on 4 vCPUs (AMD EPYC, Intel Xeon).", "vibrations by B3LYP-D4 in C-PCM water, in PySCF, 4 runs (2 to 15 atoms): 7 to 311 s each on 4 vCPUs (AMD EPYC).", "search by a learned potential (OrbMol-v2) plus a model of solvation, 3 runs (2 to 10 atoms): 11 to 216 s each on 4 vCPUs (AMD EPYC).", "def2-TZVPD single points in PySCF, in four functionals in SMD water, and in ωB97M-V also in C-PCM and a vacuum, 5 runs (2 to 17 atoms): 11 to 252 s each on 4 vCPUs (AMD EPYC)."]}